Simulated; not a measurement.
{"formula": "C16H18O2", "space_group": "Fdd2", "property": "Bader charges", "method": {"name": "r²SCAN+rVV10, with Bader's analysis of the density", "program": "our DFT code", "known_error": "In our tests on over 100 crystals, our DFT code's and VASP's mean charges of an element differed by 0.01 e in the median, and by about 0.3 e at most, in perchlorates, where our DFT code's match a calculation with all the electrons."}, "notes": ["Sites are numbered by element in the order of the structure's list, and are given only where an element's atoms differ by 0.05 e or more.", "A Bader charge is not an oxidation state: in a salt it's usually smaller, and in an alloy it also counts how the atoms share the space.", "Our own script averages the atoms' charges, and gives any maximum of the density on a bond between two like atoms of a non-metal or metalloid to those atoms.", "The remaining notes are on the crystal's structure and ground state.", "In a crystal of molecules, the gap in r²SCAN+rVV10 was typically 35 to 45% narrower than by G₀W₀ in our tests."], "structure": {"cell": {"a": 15.108, "b": 19.649, "c": 8.575}, "sites": [["C", "16b", 0.0268, 0.1921, 0], ["C", "16b", 0.046, 0.4875, 0.2421], ["C", "16b", 0.0569, 0.3944, 0.8743], ["C", "16b", 0.0614, 0.2301, 0.1227], ["C", "16b", 0.0672, 0.3325, 0.5034], ["C", "16b", 0.0803, 0.447, 0.1206], ["C", "16b", 0.0818, 0.1755, 0.8744], ["C", "16b", 0.1012, 0.002, 0.8676], ["H", "16b", 0.0012, 0.3883, 0.7951], ["H", "16b", 0.0198, 0.243, 0.2212], ["H", "16b", 0.0553, 0.1448, 0.7803], ["H", "16b", 0.0709, 0.3855, 0.5417], ["H", "16b", 0.0746, 0.0328, 0.9616], ["H", "16b", 0.0828, 0.3443, 0.9062], ["H", "16b", 0.097, 0.3315, 0.3874], ["H", "16b", 0.1093, 0.4239, 0.8178], ["H", "16b", 0.1075, 0.3023, 0.5833], ["O", "16b", 0.0227, 0.4295, 0.0063]], "relaxed_in": "r²SCAN+rVV10", "starting_structure": "a measured one from the Crystallography Open Database"}, "values": {"mean_charges_e": {"C": 0.1, "H": 0.04, "O": -1.16}, "charges_of_unlike_sites_e": {"C1": -0.02, "C2": 0.01, "C3": 0.46, "C4": -0.05, "C5": -0.02, "C6": 0.52, "C7": -0.05, "C8": -0.05}, "mean_basin_volumes_Å3": {"C": 9.9, "H": 6.6, "O": 14.5}}, "ground_state": {"method": "r²SCAN+rVV10", "program": "our DFT code", "energy_above_hull_meV_per_atom": 162, "magnetic_order": "none"}, "notes_on_the_results": {"notes": ["The basins leave out 3% of the cell, where the density is under 0.001 electrons per bohr³."]}, "run_times": {"this_property": ["Our DFT code, r²SCAN+rVV10 single point with Bader charges (72 atoms, 75 k-points): 43 s on 16 vCPUs (AMD EPYC)."]}}